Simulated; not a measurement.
{"material": "amorphous Ga₀.₉Hf₀.₁O₁.₁₃N₀.₂₈ on In₂AsP", "family": "amorphous insulators on silicon, germanium and other cubic channels", "design": {"channel": "In2AsP", "host": "Ga", "guest": "Hf", "share": 0.1, "nitrogen": 0.2}, "what": "one periodic stack of amorphous Ga₀.₉Hf₀.₁O₁.₁₃N₀.₂₈ and In₂AsP(001), with two interfaces", "formula": "Ga67Hf7In48As20N23O92P20", "method": "A stack is periodic, with two abrupt interfaces on In₂AsP(001), and has no native oxide, interlayer, hydrogen or fixed charge. Both of the channel's faces end in In. The insulator has just enough extra anions to take the electrons of the faces' cut bonds. The channel is an unstrained, ordered cell of eight atoms, and not a random alloy. The insulator was melted and quenched between the faces by the learned potential PET-MAD, with every mass set to 25 u, under restraints that keep the channel whole, its back bonds free of anions, the anions apart and the film unpolarised. Then r²SCAN relaxed it for up to about eight steps at one k-point, with the channel's inner planes held, and lined up the two sides by the potentials at their atoms. The insulator's edges are medians over 6 cells of the glass alone, which PET-MAD quenched and r²SCAN relaxed. They are from PBE0 with 1/ε∞ of exact exchange, in one snapshot of PET-MAD's zero-point and 300 K vibrations. The channel's edges are HSE06's at r²SCAN's lattice, with the valence edge raised as spin–orbit coupling raises r²SCAN's. The code is our DFT code, but for the channel's lattice and spin–orbit shift and the glass's ε∞, which are VASP's.", "check_against_measurements": {"summary": "This method failed its check, against internal photoemission from one group on 12 channels and photoemission from seven groups on silicon. Between channels, a change in the insulator's conduction edge over the channel's valence edge was 0.68 eV off (root mean square), where 0.5 was allowed and predicting no change gives 0.70. A change of insulator was 0.69 eV off for electrons, against 0.64, and 0.87 for holes, against 0.92. Without silica, both were about twice as far off as predicting no change. Against internal photoemission, the conduction edges of insulators other than silica lay 0.5 eV too low on silicon, on average, and 0.5 eV too high on germanium. Barriers for holes were 0.7 eV too high on average, and Al₂O₃'s and HfO₂'s on silicon 0.9 to 2.3 eV too high. Nine of the alloy channels weren't compared, SiGe among them. The channel's gap, which the barrier for electrons subtracts, is unchecked, as are the density, the permittivity and the bonds.", "properties": {}}, "caveats": ["The potential feels no long-range field, and it sets where the ions near the interface end up, and so the interface's dipole. Melting eight pairs again in r²SCAN moved their mean barriers by up to 0.7 eV, and the standard errors leave that out.", "A stack has a gap if r²SCAN gives it over 0.3 eV at its one k-point. The others are averaged in, and the mean is unsound if they are the majority.", "By our own rule, a cell is partly crystallised if its cations' strongest Bragg peak is over half a perfect crystal's. Glassy ones have 0.15 to 0.4 of it, and some lie between.", "The hybrid's gaps of these glasses can miss those of real films by about 2 eV either way. Silica's is 9.9 eV against a measured 8.9 (Afanas'ev and Stesmans, 2000)."], "this_stack": {"electron_barrier_ev": 0.801, "hole_barrier_ev": 2.382, "r2scan_gap_at_one_k_point_ev": 1.221}, "mean_of_all_stacks": {"electron_barrier_ev": 1.243, "hole_barrier_ev": 1.94, "percent_with_a_gap": 100.0}, "partly_crystallised": false, "strongest_bragg_peak_of_the_cations": 0.196, "mean_atom_of_the_channel_faces": {"bonds_to_insulator_anions": 2.312, "bonds_to_insulator_cations": 0.375, "bonds_along_the_face": 0.0, "share_with_under_four_bonds": 0.062}, "largest_force_left_ev_angstrom": 0.102, "quench_ps": 14.1, "structure_from_learned_potential": {"lattice_angstrom": [[12.012, 0.0, 0.0], [0.0, 12.012, 0.0], [0.0, 0.0, 33.784]], "sites_fractional": [["In", 0.0208, 0.0144, 0.4411], ["In", 0.2471, 0.2639, 0.4417], ["In", 0.0412, 0.5512, 0.445], ["In", 0.2652, 0.7866, 0.4497], ["In", 0.4997, 0.9781, 0.4474], ["In", 0.6931, 0.2227, 0.4525], ["In", 0.5031, 0.5014, 0.4297], ["In", 0.7157, 0.7425, 0.4441], ["P", 0.1167, 0.3871, 0.4007], ["As", 0.3777, 0.1215, 0.4038], ["P", 0.1301, 0.8812, 0.3977], ["As", 0.3629, 0.6415, 0.3977], ["P", 0.6312, 0.3641, 0.3981], ["As", 0.8628, 0.1324, 0.4077], ["P", 0.6235, 0.8786, 0.397], ["As", 0.8716, 0.6327, 0.4044], ["In", 0.9975, 0.253, 0.3581], ["In", 0.2503, 0.0056, 0.3551], ["In", 0.0051, 0.7523, 0.3562], ["In", 0.2458, 0.5022, 0.356], ["In", 0.5011, 0.244, 0.3555], ["In", 0.7496, 0.0046, 0.3563], ["In", 0.5022, 0.7513, 0.3546], ["In", 0.7531, 0.5011, 0.3564], ["P", 0.125, 0.125, 0.3111], ["As", 0.375, 0.375, 0.3111], ["P", 0.125, 0.625, 0.3111], ["As", 0.375, 0.875, 0.3111], ["P", 0.625, 0.125, 0.3111], ["As", 0.875, 0.375, 0.3111], ["P", 0.625, 0.625, 0.3111], ["As", 0.875, 0.875, 0.3111], ["In", 0.004, 0.0, 0.2667], ["In", 0.246, 0.25, 0.2667], ["In", 0.004, 0.5, 0.2667], ["In", 0.246, 0.75, 0.2667], ["In", 0.504, 0.0, 0.2667], ["In", 0.746, 0.25, 0.2667], ["In", 0.504, 0.5, 0.2667], ["In", 0.746, 0.75, 0.2667], ["P", 0.125, 0.375, 0.2222], ["As", 0.375, 0.125, 0.2222], ["P", 0.125, 0.875, 0.2222], ["As", 0.375, 0.625, 0.2222], ["P", 0.625, 0.375, 0.2222], ["As", 0.875, 0.125, 0.2222], ["P", 0.625, 0.875, 0.2222], ["As", 0.875, 0.625, 0.2222], ["In", 0.004, 0.25, 0.1778], ["In", 0.246, 0.0, 0.1778], ["In", 0.004, 0.75, 0.1778], ["In", 0.246, 0.5, 0.1778], ["In", 0.504, 0.25, 0.1778], ["In", 0.746, 0.0, 0.1778], ["In", 0.504, 0.75, 0.1778], ["In", 0.746, 0.5, 0.1778], ["P", 0.125, 0.125, 0.1333], ["As", 0.375, 0.375, 0.1333], ["P", 0.125, 0.625, 0.1333], ["As", 0.375, 0.875, 0.1333], ["P", 0.625, 0.125, 0.1333], ["As", 0.875, 0.375, 0.1333], ["P", 0.625, 0.625, 0.1333], ["As", 0.875, 0.875, 0.1333], ["In", 0.0082, 0.9961, 0.089], ["In", 0.2557, 0.2421, 0.0867], ["In", 0.0039, 0.4991, 0.0879], ["In", 0.2495, 0.7485, 0.0908], ["In", 0.5088, 0.0002, 0.0862], ["In", 0.7496, 0.2441, 0.0861], ["In", 0.5164, 0.49, 0.0879], ["In", 0.7544, 0.7403, 0.0882], ["P", 0.1335, 0.3747, 0.045], ["As", 0.3907, 0.1312, 0.0343], ["P", 0.1355, 0.8714, 0.046], ["As", 0.3878, 0.6272, 0.0479], ["P", 0.6404, 0.3779, 0.0376], ["As", 0.8888, 0.1233, 0.0446], ["P", 0.6493, 0.8806, 0.0459], ["As", 0.8841, 0.6191, 0.0379], ["In", 0.0229, 0.2536, 0.9964], ["In", 0.2409, 0.004, 0.9986], ["In", 0.0358, 0.7397, 0.9967], ["In", 0.2469, 0.5155, 0.006], ["In", 0.5344, 0.2631, 0.9851], ["In", 0.809, 0.9753, 0.9935], ["In", 0.5238, 0.7537, 0.0084], ["In", 0.7985, 0.4655, 0.9873], ["O", 0.3187, 0.307, 0.6227], ["Hf", 0.569, 0.6499, 0.5991], ["Ga", 0.7087, 0.1543, 0.8528], ["O", 0.5241, 0.8345, 0.8702], ["Ga", 0.9988, 0.5706, 0.5418], ["O", 0.9168, 0.0669, 0.5922], ["N", 0.6378, 0.4582, 0.5774], ["O", 0.1526, 0.7453, 0.8367], ["O", 0.9229, 0.5065, 0.9387], ["O", 0.5822, 0.9803, 0.5598], ["O", 0.3567, 0.8944, 0.6018], ["Ga", 0.3668, 0.4462, 0.497], ["N", 0.5132, 0.3171, 0.9243], ["O", 0.2841, 0.9296, 0.8581], ["Ga", 0.7202, 0.3328, 0.6978], ["O", 0.4257, 0.8341, 0.4749], ["Ga", 0.063, 0.6358, 0.7471], ["Ga", 0.6501, 0.355, 0.9033], ["O", 0.3967, 0.5504, 0.8838], ["O", 0.0187, 0.483, 0.745], ["O", 0.151, 0.1209, 0.4627], ["Ga", 0.1296, 0.4452, 0.7828], ["O", 0.4892, 0.25, 0.55], ["Ga", 0.3471, 0.5159, 0.75], ["Ga", 0.2484, 0.338, 0.6699], ["Ga", 0.1338, 0.3929, 0.5269], ["O", 0.3032, 0.7531, 0.908], ["O", 0.3555, 0.6115, 0.5074], ["Ga", 0.582, 0.2801, 0.7799], ["O", 0.2805, 0.098, 0.5507], ["Ga", 0.2384, 0.9933, 0.5916], ["O", 0.0123, 0.7489, 0.8951], ["Ga", 0.6693, 0.7827, 0.9319], ["Ga", 0.0544, 0.7881, 0.595], ["O", 0.2953, 0.341, 0.8732], ["Ga", 0.4879, 0.7027, 0.4977], ["O", 0.285, 0.0815, 0.7739], ["O", 0.7439, 0.186, 0.6768], ["N", 0.4885, 0.5725, 0.7363], ["O", 0.833, 0.8812, 0.5664], ["Ga", 0.314, 0.7598, 0.625], ["Ga", 0.1711, 0.9746, 0.7795], ["Ga", 0.4021, 0.4135, 0.9097], ["Ga", 0.3263, 0.3243, 0.8197], ["Ga", 0.4428, 0.0869, 0.7805], ["Ga", 0.6226, 0.5336, 0.7687], ["O", 0.5607, 0.5816, 0.6604], ["O", 0.2048, 0.1363, 0.8882], ["O", 0.0428, 0.2555, 0.8665], ["O", 0.8682, 0.5773, 0.8552], ["Ga", 0.4478, 0.5743, 0.8338], ["O", 0.5221, 0.0421, 0.6425], ["Ga", 0.9792, 0.4481, 0.6931], ["O", 0.6385, 0.0402, 0.8796], ["O", 0.1067, 0.1118, 0.9784], ["Ga", 0.6668, 0.8562, 0.6795], ["Ga", 0.5095, 0.44, 0.698], ["Ga", 0.0435, 0.162, 0.5891], ["O", 0.5714, 0.7998, 0.6274], ["O", 0.9521, 0.821, 0.6353], ["O", 0.1578, 0.5293, 0.5555], ["O", 0.8358, 0.5904, 0.5309], ["Ga", 0.8458, 0.7485, 0.5338], ["O", 0.0444, 0.1112, 0.5361], ["O", 0.7961, 0.694, 0.937], ["N", 0.0853, 0.7057, 0.6986], ["Ga", 0.3001, 0.0286, 0.9093], ["Hf", 0.6278, 0.1439, 0.5407], ["O", 0.7468, 0.4299, 0.654], ["Ga", 0.4397, 0.8295, 0.9207], ["Ga", 0.3045, 0.5761, 0.5593], ["O", 0.6527, 0.7822, 0.7958], ["Ga", 0.2454, 0.7124, 0.7951], ["O", 0.5554, 0.7052, 0.546], ["Ga", 0.1669, 0.2861, 0.8982], ["Hf", 0.8052, 0.7745, 0.7661], ["O", 0.9248, 0.8486, 0.728], ["N", 0.1201, 0.455, 0.6592], ["N", 0.312, 0.7028, 0.6782], ["O", 0.636, 0.2704, 0.8294], ["N", 0.0036, 0.7276, 0.5458], ["O", 0.9642, 0.6676, 0.7884], ["Hf", 0.1609, 0.8461, 0.8909], ["Ga", 0.6578, 0.1039, 0.642], ["Ga", 0.7062, 0.9164, 0.5341], ["N", 0.702, 0.9131, 0.7334], ["Ga", 0.9045, 0.2009, 0.6687], ["O", 0.3687, 0.4639, 0.8027], ["Ga", 0.7088, 0.0569, 0.7541], ["Ga", 0.5881, 0.0347, 0.9316], ["Ga", 0.073, 0.5039, 0.9396], ["O", 0.164, 0.1051, 0.6185], ["Ga", 0.0484, 0.3988, 0.6119], ["O", 0.3641, 0.4326, 0.5537], ["N", 0.5314, 0.7304, 0.948], ["N", 0.8663, 0.1021, 0.7572], ["O", 0.5872, 0.5374, 0.8211], ["Hf", 0.3268, 0.2681, 0.5681], ["O", 0.2001, 0.9042, 0.4962], ["Ga", 0.8897, 0.8146, 0.9186], ["O", 0.3435, 0.4173, 0.4446], ["N", 0.1859, 0.2139, 0.6945], ["O", 0.7037, 0.482, 0.9281], ["N", 0.6249, 0.3866, 0.7406], ["O", 0.1228, 0.909, 0.5737], ["N", 0.4364, 0.9881, 0.9316], ["O", 0.1416, 0.5562, 0.8912], ["Ga", 0.2083, 0.8134, 0.7033], ["O", 0.7702, 0.5939, 0.7685], ["O", 0.1986, 0.3071, 0.785], ["N", 0.775, 0.2663, 0.8906], ["O", 0.8908, 0.0813, 0.9465], ["Ga", 0.5113, 0.931, 0.607], ["O", 0.1113, 0.3515, 0.9429], ["O", 0.2187, 0.836, 0.761], ["O", 0.712, 0.0403, 0.8111], ["Ga", 0.2008, 0.1876, 0.7464], ["O", 0.7381, 0.9638, 0.6455], ["O", 0.6683, 0.2052, 0.5986], ["Ga", 0.9169, 0.0105, 0.5398], ["O", 0.1178, 0.6978, 0.4699], ["N", 0.945, 0.8736, 0.9667], ["O", 0.7416, 0.6355, 0.6092], ["O", 0.7634, 0.73, 0.6882], ["O", 0.8477, 0.8752, 0.8102], ["O", 0.3194, 0.4811, 0.9494], ["O", 0.863, 0.3059, 0.9764], ["Hf", 0.0358, 0.6302, 0.8514], ["O", 0.5193, 0.4375, 0.4904], ["N", 0.2085, 0.5827, 0.7659], ["Ga", 0.0332, 0.0022, 0.948], ["O", 0.5277, 0.8093, 0.7067], ["O", 0.0221, 0.4647, 0.4999], ["O", 0.4305, 0.2373, 0.7952], ["N", 0.4844, 0.9441, 0.7951], ["Ga", 0.895, 0.2857, 0.8515], ["Ga", 0.2721, 0.6065, 0.9198], ["Ga", 0.8883, 0.9641, 0.6308], ["Ga", 0.4655, 0.6739, 0.694], ["Ga", 0.1357, 0.0732, 0.6731], ["O", 0.5584, 0.3281, 0.6644], ["Ga", 0.8959, 0.0222, 0.8067], ["O", 0.8873, 0.123, 0.8474], ["O", 0.577, 0.1397, 0.7527], ["N", 0.1971, 0.9375, 0.9413], ["N", 0.9672, 0.0558, 0.6709], ["Ga", 0.4102, 0.8628, 0.8342], ["O", 0.0982, 0.0434, 0.7376], ["O", 0.032, 0.9708, 0.8915], ["Ga", 0.9501, 0.0037, 0.7226], ["O", 0.2514, 0.3148, 0.5061], ["O", 0.7718, 0.062, 0.5257], ["O", 0.6808, 0.9252, 0.9541], ["O", 0.1687, 0.7002, 0.6159], ["O", 0.0449, 0.4824, 0.8243], ["O", 0.9729, 0.2665, 0.6246], ["Ga", 0.8153, 0.5659, 0.9062], ["O", 0.9423, 0.483, 0.5851], ["Ga", 0.1705, 0.6103, 0.6633], ["O", 0.1254, 0.3091, 0.5732], ["Ga", 0.0779, 0.8146, 0.5069], ["Ga", 0.8788, 0.5125, 0.7994], ["O", 0.6919, 0.2816, 0.512], ["O", 0.3877, 0.645, 0.5976], ["O", 0.9736, 0.9301, 0.4947], ["O", 0.2046, 0.9335, 0.6714], ["O", 0.7615, 0.8374, 0.886], ["Ga", 0.0569, 0.0985, 0.8631], ["N", 0.8691, 0.3529, 0.802], ["N", 0.7421, 0.8076, 0.4987], ["O", 0.9042, 0.5792, 0.6775], ["Ga", 0.7511, 0.5873, 0.6619], ["Ga", 0.1748, 0.0554, 0.5115], ["N", 0.1471, 0.6186, 0.9687], ["Ga", 0.9333, 0.7414, 0.6827], ["O", 0.6578, 0.1526, 0.9595], ["O", 0.3482, 0.4182, 0.7048], ["Ga", 0.5851, 0.3814, 0.533], ["Ga", 0.7868, 0.5179, 0.5755], ["N", 0.8921, 0.3192, 0.707], ["O", 0.5836, 0.1018, 0.4806], ["O", 0.5767, 0.6426, 0.4585], ["Ga", 0.6383, 0.3534, 0.6193], ["O", 0.0614, 0.0192, 0.8147], ["Ga", 0.8039, 0.2023, 0.9415], ["Ga", 0.8888, 0.2624, 0.7592], ["O", 0.3863, 0.7141, 0.8157], ["Hf", 0.6688, 0.8979, 0.8422], ["Ga", 0.5653, 0.8631, 0.757]]}, "structure_after_r2scan": {"lattice_angstrom": [[12.012, 0.0, 0.0], [0.0, 12.012, 0.0], [0.0, 0.0, 33.784]], "sites_fractional": [["In", 0.0175, 0.0141, 0.442], ["In", 0.2427, 0.2627, 0.4432], ["In", 0.0366, 0.5485, 0.4455], ["In", 0.2619, 0.7838, 0.4511], ["In", 0.4954, 0.9764, 0.4481], ["In", 0.6896, 0.2202, 0.4545], ["In", 0.4999, 0.4977, 0.4316], ["In", 0.7099, 0.7421, 0.4453], ["P", 0.114, 0.3863, 0.4014], ["As", 0.3749, 0.1214, 0.4049], ["P", 0.1293, 0.8806, 0.3989], ["As", 0.3614, 0.6394, 0.399], ["P", 0.6301, 0.3625, 0.3996], ["As", 0.8599, 0.1327, 0.409], ["P", 0.6207, 0.8791, 0.3977], ["As", 0.8685, 0.6338, 0.4054], ["In", 0.9956, 0.2514, 0.3586], ["In", 0.2492, 0.0044, 0.3555], ["In", 0.0041, 0.7516, 0.3568], ["In", 0.2446, 0.5011, 0.3563], ["In", 0.5003, 0.2434, 0.3561], ["In", 0.7492, 0.0043, 0.3569], ["In", 0.5003, 0.7498, 0.3552], ["In", 0.7519, 0.5002, 0.3571], ["P", 0.125, 0.125, 0.3111], ["As", 0.375, 0.375, 0.3111], ["P", 0.125, 0.625, 0.3111], ["As", 0.375, 0.875, 0.3111], ["P", 0.625, 0.125, 0.3111], ["As", 0.875, 0.375, 0.3111], ["P", 0.625, 0.625, 0.3111], ["As", 0.875, 0.875, 0.3111], ["In", 0.004, 0.0, 0.2667], ["In", 0.246, 0.25, 0.2667], ["In", 0.004, 0.5, 0.2667], ["In", 0.246, 0.75, 0.2667], ["In", 0.504, 0.0, 0.2667], ["In", 0.746, 0.25, 0.2667], ["In", 0.504, 0.5, 0.2667], ["In", 0.746, 0.75, 0.2667], ["P", 0.125, 0.375, 0.2222], ["As", 0.375, 0.125, 0.2222], ["P", 0.125, 0.875, 0.2222], ["As", 0.375, 0.625, 0.2222], ["P", 0.625, 0.375, 0.2222], ["As", 0.875, 0.125, 0.2222], ["P", 0.625, 0.875, 0.2222], ["As", 0.875, 0.625, 0.2222], ["In", 0.004, 0.25, 0.1778], ["In", 0.246, 0.0, 0.1778], ["In", 0.004, 0.75, 0.1778], ["In", 0.246, 0.5, 0.1778], ["In", 0.504, 0.25, 0.1778], ["In", 0.746, 0.0, 0.1778], ["In", 0.504, 0.75, 0.1778], ["In", 0.746, 0.5, 0.1778], ["P", 0.125, 0.125, 0.1333], ["As", 0.375, 0.375, 0.1333], ["P", 0.125, 0.625, 0.1333], ["As", 0.375, 0.875, 0.1333], ["P", 0.625, 0.125, 0.1333], ["As", 0.875, 0.375, 0.1333], ["P", 0.625, 0.625, 0.1333], ["As", 0.875, 0.875, 0.1333], ["In", 0.0064, 0.9972, 0.0891], ["In", 0.2545, 0.2421, 0.0866], ["In", 0.0016, 0.5003, 0.0879], ["In", 0.2485, 0.7482, 0.0908], ["In", 0.5066, 0.002, 0.0863], ["In", 0.7467, 0.2461, 0.0861], ["In", 0.5132, 0.4923, 0.0876], ["In", 0.7538, 0.7401, 0.0882], ["P", 0.1257, 0.3702, 0.0455], ["As", 0.3856, 0.1302, 0.0338], ["P", 0.1301, 0.8681, 0.0464], ["As", 0.38, 0.624, 0.0469], ["P", 0.6333, 0.3775, 0.037], ["As", 0.8817, 0.1211, 0.045], ["P", 0.6449, 0.8794, 0.0462], ["As", 0.8775, 0.6154, 0.0375], ["In", 0.0121, 0.2492, 0.9967], ["In", 0.2337, 0.0005, 0.9991], ["In", 0.0284, 0.7367, 0.9973], ["In", 0.2356, 0.5113, 0.0061], ["In", 0.5262, 0.2609, 0.9846], ["In", 0.7998, 0.9705, 0.9948], ["In", 0.5149, 0.754, 0.0093], ["In", 0.7867, 0.4619, 0.9863], ["O", 0.3105, 0.3047, 0.6243], ["Hf", 0.5584, 0.6455, 0.6018], ["Ga", 0.6863, 0.152, 0.8557], ["O", 0.5138, 0.8294, 0.8717], ["Ga", 0.9907, 0.5694, 0.5431], ["O", 0.9104, 0.0657, 0.5936], ["N", 0.6305, 0.4554, 0.58], ["O", 0.1429, 0.7423, 0.8376], ["O", 0.9084, 0.5029, 0.9379], ["O", 0.5754, 0.9789, 0.5623], ["O", 0.3489, 0.8953, 0.6048], ["Ga", 0.3609, 0.4463, 0.4987], ["N", 0.5031, 0.3119, 0.9238], ["O", 0.2751, 0.9268, 0.8593], ["Ga", 0.7072, 0.3312, 0.7007], ["O", 0.4226, 0.8322, 0.4764], ["Ga", 0.0545, 0.6328, 0.7486], ["Ga", 0.6347, 0.3486, 0.8967], ["O", 0.384, 0.5472, 0.8846], ["O", 0.0124, 0.4802, 0.7459], ["O", 0.1489, 0.1184, 0.4644], ["Ga", 0.1177, 0.4433, 0.7852], ["O", 0.4815, 0.2489, 0.5519], ["Ga", 0.3375, 0.5125, 0.7521], ["Ga", 0.2387, 0.3378, 0.6711], ["Ga", 0.1256, 0.3917, 0.5281], ["O", 0.29, 0.7485, 0.9093], ["O", 0.348, 0.6109, 0.5083], ["Ga", 0.5693, 0.2853, 0.7843], ["O", 0.2732, 0.098, 0.5528], ["Ga", 0.2308, 0.9941, 0.5938], ["O", 0.9997, 0.7452, 0.8955], ["Ga", 0.6572, 0.7785, 0.9322], ["Ga", 0.0455, 0.7872, 0.5957], ["O", 0.2838, 0.3386, 0.8746], ["Ga", 0.4842, 0.7002, 0.4991], ["O", 0.279, 0.0802, 0.7748], ["O", 0.7349, 0.1854, 0.6788], ["N", 0.4782, 0.5713, 0.738], ["O", 0.8267, 0.8802, 0.5678], ["Ga", 0.3033, 0.7593, 0.6262], ["Ga", 0.1665, 0.9723, 0.7808], ["Ga", 0.3928, 0.4105, 0.9109], ["Ga", 0.3146, 0.3222, 0.8216], ["Ga", 0.4364, 0.0858, 0.7828], ["Ga", 0.612, 0.534, 0.7704], ["O", 0.5325, 0.575, 0.6604], ["O", 0.1957, 0.1329, 0.8905], ["O", 0.0366, 0.255, 0.8667], ["O", 0.8524, 0.5806, 0.8547], ["Ga", 0.4382, 0.5723, 0.8354], ["O", 0.5154, 0.0386, 0.645], ["Ga", 0.974, 0.4431, 0.6947], ["O", 0.6177, 0.0356, 0.8811], ["O", 0.0987, 0.1082, 0.9796], ["Ga", 0.6607, 0.854, 0.682], ["Ga", 0.4981, 0.443, 0.6981], ["Ga", 0.0351, 0.1627, 0.5902], ["O", 0.5639, 0.7968, 0.6295], ["O", 0.9451, 0.8211, 0.6369], ["O", 0.1491, 0.5275, 0.5571], ["O", 0.8274, 0.5898, 0.5325], ["Ga", 0.8382, 0.7477, 0.5352], ["O", 0.0384, 0.1089, 0.5374], ["O", 0.7832, 0.689, 0.9378], ["N", 0.0784, 0.7063, 0.7009], ["Ga", 0.2895, 0.0231, 0.9107], ["Hf", 0.6197, 0.1424, 0.5424], ["O", 0.7363, 0.4323, 0.6581], ["Ga", 0.4266, 0.8224, 0.9222], ["Ga", 0.2955, 0.5768, 0.56], ["O", 0.6453, 0.779, 0.797], ["Ga", 0.2369, 0.7101, 0.7967], ["O", 0.5472, 0.6972, 0.5482], ["Ga", 0.157, 0.2829, 0.8998], ["Hf", 0.8002, 0.7706, 0.7686], ["O", 0.9151, 0.8502, 0.7293], ["N", 0.1129, 0.4533, 0.6605], ["N", 0.3013, 0.7037, 0.6797], ["O", 0.6124, 0.2788, 0.8368], ["N", 0.9963, 0.7266, 0.5465], ["O", 0.9558, 0.6742, 0.7885], ["Hf", 0.1493, 0.8424, 0.8917], ["Ga", 0.6505, 0.1017, 0.6439], ["Ga", 0.699, 0.916, 0.5358], ["N", 0.6925, 0.9134, 0.7356], ["Ga", 0.895, 0.2011, 0.6704], ["O", 0.3618, 0.4597, 0.8042], ["Ga", 0.7021, 0.0556, 0.7576], ["Ga", 0.5744, 0.0275, 0.9341], ["Ga", 0.0586, 0.5001, 0.939], ["O", 0.1539, 0.1048, 0.6202], ["Ga", 0.04, 0.3989, 0.6131], ["O", 0.3549, 0.433, 0.5556], ["N", 0.5206, 0.7244, 0.9491], ["N", 0.8593, 0.0992, 0.7599], ["O", 0.5779, 0.5347, 0.823], ["Hf", 0.3189, 0.2683, 0.5693], ["O", 0.1939, 0.901, 0.4981], ["Ga", 0.8779, 0.8103, 0.9202], ["O", 0.3405, 0.4138, 0.4465], ["N", 0.1741, 0.2153, 0.6961], ["O", 0.6885, 0.4744, 0.9228], ["N", 0.6148, 0.3862, 0.7439], ["O", 0.1181, 0.9071, 0.5762], ["N", 0.4234, 0.9803, 0.9347], ["O", 0.1264, 0.552, 0.8902], ["Ga", 0.2008, 0.8134, 0.7051], ["O", 0.7619, 0.5896, 0.7708], ["O", 0.1875, 0.3053, 0.7868], ["N", 0.7639, 0.2543, 0.8913], ["O", 0.8813, 0.0777, 0.9485], ["Ga", 0.504, 0.9281, 0.6091], ["O", 0.0976, 0.348, 0.9438], ["O", 0.2144, 0.8342, 0.7624], ["O", 0.7035, 0.0437, 0.8147], ["Ga", 0.1914, 0.1853, 0.7479], ["O", 0.7319, 0.9623, 0.6479], ["O", 0.6602, 0.2037, 0.6009], ["Ga", 0.9101, 0.0096, 0.5409], ["O", 0.1122, 0.6959, 0.4705], ["N", 0.9353, 0.8693, 0.9678], ["O", 0.7331, 0.633, 0.6115], ["O", 0.7585, 0.7266, 0.6905], ["O", 0.8372, 0.875, 0.8119], ["O", 0.3072, 0.4761, 0.9497], ["O", 0.8509, 0.3024, 0.9766], ["Hf", 0.021, 0.6313, 0.851], ["O", 0.5134, 0.4379, 0.4931], ["N", 0.1987, 0.5791, 0.7689], ["Ga", 0.0242, 0.9977, 0.9496], ["O", 0.5224, 0.8038, 0.7088], ["O", 0.0153, 0.4644, 0.501], ["O", 0.42, 0.2353, 0.7979], ["N", 0.4777, 0.9426, 0.7973], ["Ga", 0.8856, 0.2738, 0.8539], ["Ga", 0.2567, 0.6011, 0.9201], ["Ga", 0.8814, 0.9642, 0.6324], ["Ga", 0.4526, 0.6727, 0.6956], ["Ga", 0.126, 0.0745, 0.6745], ["O", 0.5529, 0.3267, 0.6675], ["Ga", 0.8933, 0.0181, 0.8086], ["O", 0.8913, 0.1145, 0.8497], ["O", 0.5727, 0.1428, 0.7579], ["N", 0.1866, 0.9322, 0.9427], ["N", 0.9588, 0.0563, 0.6728], ["Ga", 0.4012, 0.8602, 0.8358], ["O", 0.0901, 0.0447, 0.7402], ["O", 0.0248, 0.9673, 0.8932], ["Ga", 0.9422, 0.0046, 0.7245], ["O", 0.2441, 0.314, 0.5081], ["O", 0.7648, 0.0613, 0.5276], ["O", 0.6706, 0.9195, 0.9552], ["O", 0.1579, 0.6989, 0.6177], ["O", 0.0217, 0.4809, 0.8238], ["O", 0.9638, 0.2669, 0.6265], ["Ga", 0.8003, 0.5629, 0.9055], ["O", 0.9333, 0.4838, 0.587], ["Ga", 0.1602, 0.61, 0.6649], ["O", 0.1155, 0.3084, 0.5747], ["Ga", 0.0702, 0.8115, 0.5068], ["Ga", 0.8616, 0.5021, 0.8032], ["O", 0.6853, 0.2796, 0.5143], ["O", 0.3765, 0.6464, 0.5985], ["O", 0.9673, 0.9288, 0.4956], ["O", 0.1952, 0.9355, 0.6743], ["O", 0.7502, 0.8348, 0.887], ["Ga", 0.0506, 0.0948, 0.8644], ["N", 0.8488, 0.3428, 0.8049], ["N", 0.7323, 0.8054, 0.5008], ["O", 0.9052, 0.5778, 0.6786], ["Ga", 0.7574, 0.5863, 0.663], ["Ga", 0.1692, 0.0521, 0.5131], ["N", 0.1355, 0.6135, 0.9681], ["Ga", 0.9292, 0.7446, 0.6848], ["O", 0.6466, 0.1457, 0.9612], ["O", 0.338, 0.417, 0.7064], ["Ga", 0.5789, 0.3794, 0.5352], ["Ga", 0.7775, 0.5175, 0.5765], ["N", 0.8832, 0.3175, 0.7091], ["O", 0.5773, 0.1003, 0.4825], ["O", 0.5727, 0.6404, 0.4598], ["Ga", 0.631, 0.352, 0.6218], ["O", 0.0582, 0.0088, 0.8166], ["Ga", 0.7911, 0.1965, 0.9429], ["Ga", 0.879, 0.2591, 0.761], ["O", 0.3779, 0.7117, 0.8169], ["Hf", 0.6581, 0.896, 0.8437], ["Ga", 0.5574, 0.8598, 0.7589]]}, "definitions": "The barrier for holes is the channel's valence edge less the insulator's, and that for electrons is the insulator's conduction edge less the channel's. By our own rule, the glass's valence edge passes over one filled level for every 20 anions, which in oxides usually puts it 0.2 to 0.7 eV under the highest, and with nitrogen can put it further. Its conduction edge passes over up to as many empty levels that are spread over fewer than ten atoms.", "run_times": ["r²SCAN and HSE06 on the channel's crystal in our DFT code (8 atoms): 118 s on 16 vCPUs (AMD EPYC).", "melt, quench and vibrations of the glass with PET-MAD, 6 runs (123 atoms): 2,699 to 3,093 s each on 4 vCPUs (AMD EPYC).", "r²SCAN relaxation of the glass in our DFT code, 6 runs (123 atoms): 178 to 800 s each on 16 vCPUs (AMD EPYC, Intel Xeon).", "levels of the glass in our DFT code, once with HSE06 and twice with dielectric-dependent PBE0, 6 runs (123 atoms): 485 to 1,873 s each on 16 vCPUs (AMD EPYC, Intel Xeon).", "melt and quench of the insulator on the channel with PET-MAD, 10 runs (277 atoms): 645 to 2,672 s each on 16 vCPUs (AMD EPYC, Intel Xeon).", "r²SCAN relaxation of the stack in our DFT code, 10 runs (277 atoms): 356 to 872 s each on 16 vCPUs (Intel Xeon)."]}